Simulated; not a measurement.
{"formula": "Ca(OH)2", "space_group": "C2/c", "property": "Seebeck coefficient against doping and temperature", "of": {"carriers": "holes"}, "method": {"name": "Boltzmann equation at a constant relaxation time, on HSE06's bands with spin–orbit coupling, as our own script fitted them to its levels and r²SCAN's", "program": "The DFT code and BoltzTraP2 26.3.1", "known_error": "In our only tests with gaps over 1 eV in r²SCAN, on three oxides and TiCoSb, whose gaps reach 2.2 eV, it fell short of all 14 measured coefficients, typically by a third."}, "notes": ["BoltzTraP2 interpolated the bands from 157 k-points that symmetry leaves distinct, and misses further points near the edges by about 1 meV.", "Each mass is that of one parabolic band with as many holes and the same conductivity or Seebeck coefficient.", "The values without an axis are for grains of all orientations side by side. In so low a symmetry the axes are the conductivity's principal ones, which are found anew at each doping and temperature.", "While one sign of carrier conducts, the coefficient depends on how the relaxation time changes with energy, and not on its length. The second set of values has scattering in proportion to the density of states, which in doped crystals missed measurements by more, nearly always falling short, and sometimes had the wrong sign.", "Doping only moves the Fermi level in the static crystal's bands, which is crude at 10²¹ per cm³. Phonon drag and polarons are left out, and whether the crystal can be so doped or so heated isn't calculated.", "The remaining notes are on the crystal's structure and ground state.", "The gap in r²SCAN is typically 20 to 30% too narrow, by our tests."], "caution": "Some of these results are doubtful; see the notes after them.", "structure": {"cell": {"a": 9.551, "b": 7.06, "c": 6.177, "beta": 111.8}, "sites": [["Ca", "8f", 0.183, 0.1305, 0.2169], ["O", "8f", 0.0994, 0.171, 0.527], ["O", "8f", 0.1576, 0.4097, 0.9974], ["H", "8f", 0.0418, 0.2512, 0.5905], ["H", "8f", 0.0824, 0.4954, 0.4253]], "relaxed_in": "r²SCAN", "starting_structure": "a calculated one from the Open Quantum Materials Database"}, "values": {"net_doping_per_cm3": [1e+18, 1e+19, 1e+20, 1e+21], "seebeck_coefficient_microvolt_per_K": {"300 K": [656, 458, 268, 122], "600 K": [782, 584, 388, 204], "900 K": [841, 642, 444, 251]}, "seebeck_coefficient_with_scattering_by_density_of_states_microvolt_per_K": {"300 K": [566, 369, 178, 23], "600 K": [686, 488, 291, 108], "900 K": [756, 558, 360, 170]}, "seebeck_coefficient_by_axis_microvolt_per_K": {"best conducting": {"300 K": [648, 450, 259, 103], "600 K": [758, 560, 363, 177], "900 K": [815, 616, 419, 225]}, "second": {"300 K": [699, 502, 316, 184], "600 K": [839, 641, 443, 253], "900 K": [880, 682, 484, 286]}, "third": {"300 K": [664, 466, 279, 159], "600 K": [822, 624, 428, 245], "900 K": [877, 679, 481, 287]}}, "conductivity_over_relaxation_time_1e18_per_ohm_m_s": {"300 K": [0.01, 0.1, 0.99, 7.1], "600 K": [0.0057, 0.057, 0.56, 4.8], "900 K": [0.0038, 0.038, 0.38, 3.5]}, "conductivity_over_relaxation_time_by_axis_1e18_per_ohm_m_s": {"best conducting": {"300 K": [0.024, 0.24, 2.3, 16], "600 K": [0.012, 0.11, 1.1, 9.2], "900 K": [0.0069, 0.069, 0.68, 6.1]}, "second": {"300 K": [0.0037, 0.037, 0.36, 3.3], "600 K": [0.0032, 0.032, 0.32, 3.1], "900 K": [0.0027, 0.027, 0.27, 2.6]}, "third": {"300 K": [0.0035, 0.035, 0.33, 2.5], "600 K": [0.0024, 0.024, 0.24, 2.2], "900 K": [0.0019, 0.019, 0.19, 1.9]}}, "fermi_level_below_the_valence_band_top_eV": {"300 K": [-0.13, -0.07, -0.01, 0.07], "600 K": [-0.35, -0.23, -0.11, 0.02], "900 K": [-0.59, -0.41, -0.23, -0.05]}, "conductivity_mass_in_electron_masses": {"300 K": [2.7, 2.7, 2.8, 4.0], "600 K": [4.9, 5.0, 5.0, 5.8], "900 K": [7.4, 7.4, 7.4, 8.0]}, "seebeck_mass_in_electron_masses": {"300 K": [3.5, 3.5, 3.7, 4.6], "600 K": [4.7, 4.7, 4.7, 5.0], "900 K": [4.9, 4.9, 4.9, 4.9]}, "highest_power_factor_over_relaxation_time_1e10_W_per_m_K2_s": {"300 K": 11, "600 K": 20, "900 K": 22}, "doping_at_that_power_factor_per_cm3": {"300 K": 9e+20, "600 K": 1e+21, "900 K": 1e+21}, "seebeck_coefficient_at_that_power_factor_microvolt_per_K": {"300 K": 129, "600 K": 204, "900 K": 251}, "gap_of_these_bands_eV": 6.25}, "ground_state": {"method": "r²SCAN", "program": "dft", "energy_above_hull_meV_per_atom": 20, "magnetic_order": "none"}, "notes_on_the_results": {"notes": ["The bands are r²SCAN's, corrected by a fit to HSE06's own levels at 41 k-points. Near the edges the fit misses a point that is left out of it by about 2 meV, on average.", "The bands have a gap of 6.25 eV, against a gap of 5.14 eV in r²SCAN with spin–orbit coupling.", "Within 0.3 eV of their top, the valence bands have maxima at Γ (one valley), at the zone-boundary point k = (0.5, 0.5, 0) (2 valleys, 0.13 eV lower), at the zone-boundary point k = (0, 0, 0.5) (one valley, 0.18 eV lower) and at a point near k = (0, 0.56, 0) (2 valleys, 0.30 eV lower). Here k is in the reciprocal axes of the conventional cell. Valleys with a barrier of under 15 meV between them count as one.", "The highest power factor is sought among the dopings of 10¹⁷ to 10²¹ per cm³ that give the coefficient the carriers' own sign, and leave the Fermi level within 0.5 eV of the gap. At 600 and 900 K it is still rising at one of those limits.", "The remaining notes are on the crystal's structure and ground state.", "The crystal lies 20 meV per atom above another structure of this formula, a measured one (COD 1001769) in space group P-3m1."]}, "run_times": {"this_property": ["r²SCAN+SOC single point with band energies, 4 runs (20 atoms, 48 k-points): from 10 s (bands at 10 k-points) to 34 s (bands at 82 k-points) on 16 vCPUs (Intel Xeon), summing to 84 s.", "Gaussian-process model of a hybrid's correction to the bands, 3 runs: 1 to 2 s each on 4 vCPUs (Intel Xeon), summing to 5 s.", "HSE06+SOC single point with band energies, 2 runs (20 atoms, 3×3×3 k-mesh, light settings): 96 s (bands at 13 k-points) and 1.8 min (bands at 18 k-points) on 16 vCPUs (Intel Xeon).", "BoltzTraP2, band interpolation and Boltzmann transport (20 atoms, 13 bands, 157 irreducible k-points): 7 s on 4 vCPUs (Intel Xeon).", "BoltzTraP2, band interpolation and search for valleys (20 atoms, 13 bands, 157 irreducible k-points): 2 s on 4 vCPUs (Intel Xeon).", "Together these used 78 vCPU-minutes."]}}